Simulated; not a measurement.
{"formula": "Ag2Co3F8", "space_group": "C2/m", "property": "electric field gradients and quadrupole couplings", "method": {"name": "r²SCAN+U (U = 2.3 eV on Co)", "program": "dft", "known_error": "In our tests on 74 crystals, none a known magnet or with a U, 83 quadrupole couplings lay typically 10% from the measured ones, but small ones can be far off, and in four salts with nearly degenerate d orbitals Fe's Mössbauer splittings were mostly 1.6 to 3 times too large."}, "notes": ["The gradients are for atoms at rest. Vzz is the tensor's principal value of largest size. A coupling is the size of eQVzz/h, for the isotope's tabulated quadrupole moment Q (Stone, IAEA, INDC(NDS)-0833, 2021). A site's number counts its element's sites in the structure's order.", "The gradients are those of the magnetic state, whose order, uneven filling of the orbitals or slight distortion can give a site a gradient or an asymmetry that the structure's symmetry forbids. Where it makes a site's atoms differ, the largest is given. An NQR line leaves out the hyperfine field of that order, which would split it.", "The remaining notes are on the crystal's structure and ground state.", "In our tests on five chlorides and bromides, the gap in r²SCAN with a U was up to 1.5 eV too narrow. We have tested no fluoride, whose gap may be several eV too narrow.", "r²SCAN+U can choose the wrong magnetic order, or give one to a crystal that really has none."], "caution": "Some of these results are doubtful; see the notes after them.", "structure": {"cell": {"a": 10.75, "b": 6.272, "c": 5.4, "beta": 93.64}, "sites": [["Ag", "4i", 0.2811, 0, 0.9797], ["Co", "2a", 0, 0, 0], ["Co", "4h", 0, 0.2548, 0.5], ["F", "4i", 0.0975, 0, 0.6758], ["F", "4i", 0.3969, 0, 0.3561], ["F", "8j", 0.0978, 0.226, 0.1914]], "relaxed_in": "r²SCAN+U (U = 2.3 eV on Co)", "starting_structure": "a calculated one from the Alexandria database"}, "values": {"sites": {"Ag": {"Vzz_1e21_V_per_m2": -3.57, "asymmetry": 0.95}, "Co1": {"Vzz_1e21_V_per_m2": -9.66, "asymmetry": 0.61, "Vzz_axis": "at 67° to its shortest bond (to F)", "isotope": "59Co", "quadrupole_coupling_size_MHz": 98.1, "highest_NQR_line_MHz": 20.2}, "Co2": {"Vzz_1e21_V_per_m2": 9.13, "asymmetry": 0.55, "Vzz_axis": "along a", "isotope": "59Co", "quadrupole_coupling_size_MHz": 92.8, "highest_NQR_line_MHz": 19.3}, "F1": {"Vzz_1e21_V_per_m2": -2.53, "asymmetry": 0.93}, "F2": {"Vzz_1e21_V_per_m2": -6.83, "asymmetry": 0.04}, "F3": {"Vzz_1e21_V_per_m2": -6.66, "asymmetry": 0.2}}}, "ground_state": {"method": "r²SCAN+U", "program": "dft", "energy_above_hull_meV_per_atom": 62, "magnetic_order": "ferromagnetic", "kind_of_order_is_decided_in_this_method": false}, "notes_on_the_results": {"notes": ["By Löwdin's projections, Co1's d orbitals hold 7.21 electrons, and dxy + dx²−y² − (dxz + dyz)/2 − dz² is −0.37, with z along the axis of Vzz; Co2's d orbitals hold 7.19 electrons, and dxy + dx²−y² − (dxz + dyz)/2 − dz² is +0.29, with z along the axis of Vzz. These counts move charge from anions to cations, so they compare only between sites with like neighbours, and to about 0.03 electron. A positive imbalance makes Vzz more positive, but uneven p orbitals, which aren't counted, often outweigh it.", "Where the asymmetry is near 1, Vzz's sign and axis say little.", "The remaining notes are on the crystal's structure and ground state.", "The magnetic order is undecided, since the lowest states are too close to rank with confidence.", "The gap depends on the order: in r²SCAN+U and on the same k-points, another state, with opposed spins and no net moment, has a gap that is 0.08 eV wider.", "The electrons with a U may settle in several states, and this is the lowest that a search found in this cell."]}, "run_times": {"this_property": ["r²SCAN+U single point with electric field gradients (13 atoms, 216 k-points, spin-polarised): 31 s on 16 vCPUs (AMD EPYC).", "r²SCAN+U single point (13 atoms, 216 k-points, spin-polarised): 39 s on 16 vCPUs (AMD EPYC).", "Together these used 19 vCPU-minutes."]}}